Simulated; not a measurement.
{"formula": "InSnSb", "space_group": "Cm", "property": "orbital make-up of the electronic states", "method": {"name": "r²SCAN+rVV10, with Löwdin's projections of the states", "program": "our DFT code", "known_error": "In our tests on 61 crystals, our DFT code and VASP agreed within 0.05 eV on a centre and 1 point on a share nine times in ten, but another choice of orbitals often changes a share by 10 to 60% of itself, and typically moves a centre by 0.1 eV, or by 0.3 for an early metal's d and 0.7 for a metal's p."}, "notes": ["Our DFT code projects the states on free atoms' orbitals, made orthogonal by Löwdin's method, and our own script averages over energy, so counts and shares are approximate.", "A shell's centre is the mean energy of the middle 80% of its filled states, over all its element's atoms, and its marks are the means around their 10% and 90% points. Its count includes its share of the bonds, so a formally empty shell has one too.", "Energies are from the Fermi level, and states are counted down to −17 eV. A shell may have gaps between its marks, so its centre is a mean and needn't be a level. Weight in a distant band can pull a mark far out, and the centre too.", "Densities of states are of both spins, and are converged to about 5%, except beside narrow peaks and in dips. Those at the Fermi level are averaged over about 0.1 eV, so beside a steep edge they take in its tail.", "The rest of the states lies in shells that aren't named, such as most elements' outer s, or in no orbital, as between the atoms.", "These states are calculated without spin–orbit coupling, which would split In 5p, Sb 5p and Sn 5p."], "values": {"filled_shells": {"In 5s": {"electrons_per_atom": 1.3, "centre_eV": -5.0, "lower_mark_eV": -8.9, "upper_mark_eV": -1.4}, "In 5p": {"electrons_per_atom": 1.8, "centre_eV": null, "lower_mark_eV": null, "upper_mark_eV": -0.6}, "Sn 5s": {"electrons_per_atom": 1.5, "centre_eV": -6.86, "lower_mark_eV": -10.2, "upper_mark_eV": -2.3}, "Sn 5p": {"electrons_per_atom": 2.4, "centre_eV": -3.18, "lower_mark_eV": -8.5, "upper_mark_eV": -0.6}, "Sb 5s": {"electrons_per_atom": 1.6, "centre_eV": -9.18, "lower_mark_eV": -11.2, "upper_mark_eV": -3.9}, "Sb 5p": {"electrons_per_atom": 3.2, "centre_eV": -3.07, "lower_mark_eV": -7.0, "upper_mark_eV": -0.8}}, "states_at_the_fermi_level_per_eV_per_atom": 0.38, "mean_states_per_eV_per_atom_in_ranges_from_the_fermi_level": {"−1.5 to 0 eV": 0.46, "−0.3 to 0 eV": 0.4, "0 to 0.3 eV": 0.4, "0 to 1.5 eV": 0.44}, "shares_at_the_fermi_level_percent": {"Sn 5p": 29, "Sb 5p": 29, "In 5p": 22, "In 5s": 8, "Sn 5s": 5, "Sb 5s": 4, "the rest": 3}, "states_at_the_fermi_level_per_eV_per_atom_of_its_element": {"In 5s": 0.094, "In 5p": 0.25, "Sn 5s": 0.061, "Sn 5p": 0.33, "Sb 5s": 0.047, "Sb 5p": 0.32}}, "structure": {"cell": {"a": 6.668, "b": 5.902, "c": 8.603, "beta": 104.01}, "sites": [["In", "2a", 0, 0, 0], ["In", "2a", 0.0835, 0, 0.5999], ["Sn", "2a", 0.3408, 0, 0.3398], ["Sn", "2a", 0.4362, 0, 0.9349], ["Sb", "2a", 0.6546, 0, 0.6736], ["Sb", "2a", 0.763, 0, 0.2632]], "relaxed_in": "r²SCAN+rVV10", "starting_structure": "a calculated one from the Alexandria database"}, "ground_state": {"method": "r²SCAN+rVV10", "program": "our DFT code", "energy_above_hull_meV_per_atom": 137, "magnetic_order": "none"}, "notes_on_the_results": {"notes": ["Part of In 5p lies far down, among the s bands, which pull its lower mark down to −10.2 eV, and can pull its centre too, which comes out at −4.07 eV, so neither is given as a value.", "Within 1.5 eV of the Fermi level the density of states, per eV and atom and averaged over about 0.1 eV, is highest (0.53) at the lower end of that range. Within 1.5 eV of the Fermi level it is lowest (0.38) at −0.05 eV."]}, "run_times": {"this_property": ["Our DFT code, r²SCAN+rVV10 single point with density of states (6 atoms, 320 k-points, 1,800-point k-mesh for the density of states): 69 s on 16 vCPUs (Intel Xeon)."]}}